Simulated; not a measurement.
{"material": "amorphous Sb₃₉Ag₅Se₅₆", "nominal_atomic_percent": {"Ag": 5.0, "Sb": 39.0, "Se": 56.0}, "how_its_cells_were_made": "The learned potential PET-MAD-S 1.6 cooled 6 melts of about 100 atoms (starting temperature 1100 to 1200 K) at 8.3 to 9.3 K/ps, under 1 GPa and with its pressure corrected to DFT's, to 45% of their starting temperature, and then to 300 K in a few ps. VASP, in r²SCAN+rVV10 without spin, then relaxed each glass's atoms and volume at 0 K. The melts were cooled under a load, which was chosen to bring six trial glasses near their measured densities. So fast a quench leaves more disorder than a real glass has, and the composition may really crystallise or unmix.", "cell": "Number 6 of 6. One cell's values scatter about the glass's.", "atoms_in_the_cell": {"Ag": 5, "Sb": 39, "Se": 56}, "structure": {"method": "A learned potential's quench, last relaxed in r²SCAN+rVV10 by our DFT code.", "cubic_cell_side_angstrom": 14.425, "positions_angstrom": {"Ag": [[12.7, 10.54, 10.63], [3.39, 5.36, 13.21], [4.64, 13.59, 13.68], [6.87, 13.95, 10.0], [0.55, 10.49, 5.88]], "Sb": [[6.54, 10.89, 11.18], [6.87, 12.16, 0.99], [14.25, 12.69, 7.82], [9.23, 10.81, 7.66], [13.91, 6.93, 10.93], [5.9, 8.65, 2.39], [6.87, 12.49, 5.06], [5.99, 1.3, 2.51], [1.75, 0.57, 11.98], [1.36, 13.81, 3.36], [7.51, 4.79, 8.36], [9.54, 0.98, 11.93], [11.24, 0.76, 4.25], [11.2, 6.77, 13.0], [4.53, 9.51, 6.73], [12.44, 7.73, 5.54], [1.8, 9.63, 1.61], [5.67, 2.21, 10.94], [0.88, 6.21, 7.01], [1.25, 3.67, 9.49], [10.17, 11.15, 13.25], [8.52, 7.17, 5.62], [3.21, 6.58, 8.62], [8.71, 2.92, 14.4], [2.22, 6.45, 4.44], [12.92, 12.7, 0.91], [10.76, 4.57, 3.21], [10.94, 10.57, 3.61], [12.21, 2.35, 2.05], [6.36, 1.6, 7.12], [12.36, 3.74, 6.55], [2.51, 2.42, 1.09], [4.17, 8.36, 13.09], [0.0, 4.18, 13.17], [6.08, 5.23, 1.88], [1.02, 10.04, 12.24], [11.76, 14.23, 8.95], [7.86, 7.03, 12.53], [3.41, 13.05, 7.69]], "Se": [[13.3, 8.55, 9.14], [1.7, 12.23, 9.55], [3.19, 10.76, 13.64], [2.15, 6.66, 11.03], [8.07, 3.59, 2.48], [3.32, 2.67, 12.19], [13.21, 4.9, 4.38], [0.45, 1.27, 9.87], [10.72, 11.99, 9.67], [12.72, 10.23, 1.66], [13.11, 13.24, 3.65], [1.57, 4.91, 0.71], [13.04, 1.3, 6.01], [6.86, 11.56, 8.66], [9.72, 5.52, 11.29], [8.97, 10.55, 1.11], [10.56, 7.04, 7.22], [0.13, 1.63, 13.84], [5.81, 4.81, 10.36], [9.25, 6.83, 0.31], [10.29, 1.01, 0.85], [4.55, 7.49, 5.07], [8.0, 13.58, 2.95], [3.61, 7.66, 1.6], [13.78, 11.94, 12.54], [4.32, 1.61, 8.77], [12.29, 10.4, 5.93], [1.46, 14.42, 6.66], [4.05, 14.15, 1.68], [8.0, 9.67, 5.2], [5.11, 11.09, 2.7], [0.46, 8.33, 14.19], [12.14, 4.64, 14.27], [7.12, 7.28, 7.88], [8.45, 13.03, 12.61], [4.26, 3.62, 2.87], [0.71, 8.46, 3.88], [13.28, 4.67, 9.82], [1.05, 13.02, 0.84], [5.95, 4.97, 13.77], [2.35, 8.96, 7.99], [9.12, 13.06, 6.33], [6.62, 1.31, 14.37], [6.41, 9.13, 14.16], [3.04, 11.34, 5.57], [5.92, 4.04, 6.38], [9.43, 9.24, 11.64], [10.85, 7.94, 3.44], [9.95, 3.28, 5.35], [0.98, 3.56, 6.89], [5.07, 0.18, 5.38], [5.09, 8.8, 10.66], [8.67, 1.27, 9.53], [1.11, 1.96, 3.25], [12.0, 0.58, 11.48], [4.81, 12.95, 11.23]]}}, "density": {"method": "The volume that VASP's r²SCAN+rVV10 gave after the learned potential's quench.", "known_error": "It was about 4% under the measured density in 32 chalcogenide glasses and films.", "g_per_cm3": 5.37}, "thermal_conductivity": {"method": "Calculated by the harmonic theory of Allen and Feldman, in r²SCAN+rVV10 without spin, by our plane-wave PAW DFT code. That relaxed the cell's atoms again at its volume, to 0.003 eV/Å, and found its force constants by perturbation theory, at 420 eV and Γ. They were interpolated to 4×4×4 wavevectors, with the long-ranged forces of the Born charges. A mode's diffusivity sums its couplings to the others by the heat flux, and we gave that sum's delta function a Gaussian's standard deviation of 0.32 meV, which is four spacings of the lower half of the modes. The modes have Bose–Einstein statistics, and the structure is frozen at every temperature. Anharmonicity, the long free paths of sound waves, any electrons' heat and a film's interfaces are left out.", "known_error": "It usually reads low, and it failed its check on changes. For about 35 chalcogenide glasses and films at room temperature, it gave a median of about 0.75 of the measured value, and 0.6 to 1.15 for eight in ten. Most bulk selenides read about 0.7, as did Ge₂Sb₂Te₅, the best-measured film, while one laboratory's films and two Te-rich glasses mostly read high. It followed the changes among bulk Ge–Ga–Se glasses, but among like tellurides it did worse than assuming none. Other temperatures are unchecked, and many such glasses soften or crystallise below 600 K.", "at_300_k_w_per_m_k": 0.174, "along_x_y_and_z_at_300_k_w_per_m_k": [0.176, 0.177, 0.169], "by_temperature_w_per_m_k": {"100 K": 0.156, "150 K": 0.166, "200 K": 0.17, "250 K": 0.173, "300 K": 0.174, "400 K": 0.175, "500 K": 0.176, "600 K": 0.176}}, "dielectric_response": {"method": "Perturbation theory in r²SCAN+rVV10 by our DFT code, on one shifted k-point, with the ions' part from the harmonic modes at Γ. One soft mode can dominate that part in a cell.", "known_error": "These weren't checked against measurements, and defect levels in a quenched cell's gap can inflate them. In 99 chalcogenide cells the electronic constant was a median 6% above that of a method in VASP, and the static one 9%. In this cell, the program warned that the k-points may be too few for this response.", "electronic_dielectric_constant": 11.4, "static_dielectric_constant": 27.5, "mean_born_charges_e": {"Ag": 0.92, "Sb": 2.97, "Se": -2.15}}, "run_times": ["r²SCAN+rVV10 relaxation, perturbation theory with a field and Allen–Feldman sums in our DFT code (100 atoms): 4,316 s on 16 vCPUs (AMD EPYC)."]}